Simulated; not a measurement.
{"formula": "Ca6Au2S", "space_group": "P2_1/c", "property": "orbital make-up of the electronic states", "method": {"name": "r²SCAN, with Löwdin's projections of the states", "program": "our DFT code", "known_error": "In our tests on 61 crystals, our DFT code and VASP agreed within 0.05 eV on a centre and 1 point on a share nine times in ten, but another choice of orbitals often changes a share by 10 to 60% of itself, and typically moves a centre by 0.1 eV, or by 0.3 for an early metal's d and 0.7 for a metal's p."}, "notes": ["Our DFT code projects the states on free atoms' orbitals, made orthogonal by Löwdin's method, and our own script averages over energy, so counts and shares are approximate.", "A shell's centre is the mean energy of the middle 80% of its filled states, over all its element's atoms, and its marks are the means around their 10% and 90% points. Its count includes its share of the bonds, so a formally empty shell has one too.", "Energies are from the Fermi level, and states are counted down to −12 eV, or −17 for S 3p. A shell may have gaps between its marks, so its centre is a mean and needn't be a level. Weight in a distant band can pull a mark far out, and the centre too.", "Densities of states are of both spins, and are converged to about 5%, except beside narrow peaks and in dips. Those at the Fermi level are averaged over about 0.1 eV, so beside a steep edge they take in its tail.", "The empty d shell of Ca is projected on for the shares, and not for the counts.", "The d shell of Ca is wide enough to take in part of the neighbours' states, so its weight at the Fermi level can be too high.", "These states are calculated without spin–orbit coupling, which would split Au 5d."], "caution": "Some of these results are doubtful; see the notes after them.", "structure": {"cell": {"a": 6.945, "b": 7.709, "c": 12.142, "beta": 122.19}, "sites": [["Ca", "4e", 0.0994, 0.0452, 0.2492], ["Ca", "4e", 0.24, 0.6825, 0.0734], ["Ca", "4e", 0.3904, 0.1814, 0.0639], ["Au", "4e", 0.3109, 0.1101, 0.7657], ["S", "2a", 0, 0, 0]], "relaxed_in": "r²SCAN", "starting_structure": "a calculated one from the Alexandria database"}, "values": {"filled_shells": {"Au 5d": {"electrons_per_atom": 9.9, "centre_eV": -4.77, "lower_mark_eV": -5.0, "upper_mark_eV": -4.6}, "S 3p": {"electrons_per_atom": 5.5, "centre_eV": -4.44, "lower_mark_eV": -5.2, "upper_mark_eV": -3.4}}, "states_at_the_fermi_level_per_eV_per_atom": 0.64, "mean_states_per_eV_per_atom_in_ranges_from_the_fermi_level": {"−1.5 to 0 eV": 0.46, "−0.3 to 0 eV": 0.48, "0 to 0.3 eV": 0.81, "0 to 1.5 eV": 0.86}, "shares_at_the_fermi_level_percent": {"Ca 3d": 56, "S 3p": 1, "Au 5d": 1, "the rest": 42}, "states_at_the_fermi_level_per_eV_per_atom_of_its_element": {"Ca 3d": 0.54, "Au 5d": 0.031, "S 3p": 0.068}}, "ground_state": {"method": "r²SCAN", "program": "our DFT code", "energy_above_hull_meV_per_atom": 82, "magnetic_order": "none"}, "notes_on_the_results": {"notes": ["Within 1.5 eV of the Fermi level the density of states, per eV and atom and averaged over about 0.1 eV, is highest (1.01) at +1.25 eV. Within 1.5 eV of the Fermi level it is lowest (0.33) at the lower end of that range.", "The rest of the states lies in shells that aren't named, such as most elements' outer s, or in no orbital, as between the atoms. At the Fermi level it is so large that the named shells are a poor description. Most metals' empty p shells aren't projected on, so their neighbours' counts and shares take in part of that weight."]}, "run_times": {"this_property": ["Our DFT code, r²SCAN single point with density of states, 2 runs (18 atoms, 100 k-points, 630-point k-mesh for the density of states): 3.2 to 4.0 min each on 16 vCPUs (Intel Xeon).", "Of these, the runs added for the analysis of the shells (methods run: r²SCAN) used 52 vCPU-minutes.", "Of these, the runs added for the analysis of the Fermi level (methods run: r²SCAN) used 65 vCPU-minutes.", "A calculation may also rest on runs that weren't added for it."]}}